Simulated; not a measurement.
{"formula": "Cs2BrF", "space_group": "P4/nmm", "property": "orbital make-up of the electronic states", "method": {"name": "r²SCAN+rVV10, with Löwdin's projections of the states", "program": "our DFT code", "known_error": "In our tests on 61 crystals, our DFT code and VASP agreed within 0.05 eV on a centre and 1 point on a share nine times in ten, but another choice of orbitals often changes a share by 10 to 60% of itself, and typically moves a centre by 0.1 eV, or by 0.3 for an early metal's d and 0.7 for a metal's p."}, "notes": ["Our DFT code projects the states on free atoms' orbitals, made orthogonal by Löwdin's method, and our own script averages over energy, so counts and shares are approximate.", "A shell's centre is the mean energy of the middle 80% of its filled states, over all its element's atoms, and its marks are the means around their 10% and 90% points. Its count includes its share of the bonds, so a formally empty shell has one too.", "What a shell has below the lowest energy that is counted, as in the 2s bands of N, O and F, is left out, so its count can be short.", "Energies are from the valence-band top, and states are counted down to −12 eV, or −17 for Cs 5p. A shell may have gaps between its marks, so its centre is a mean and needn't be a level. Weight in a distant band can pull a mark far out, and the centre too.", "The shares of the highest filled and the lowest empty state are means over any states that are degenerate with them. Those within 0.3 eV can differ, since a flatter band nearby can outweigh that state.", "The empty d shell of Cs isn't projected on, so the other atoms' shares take in part of that weight.", "These states are calculated without spin–orbit coupling, which would split Br 4p and Cs 5p.", "The remaining notes are on the crystal's structure and ground state.", "The gap of a halide in r²SCAN+rVV10 is typically 25 to 35% too narrow, by our tests."], "caution": "Some of these results are doubtful; see the notes after them.", "values": {"filled_shells": {"Cs 5p": {"electrons_per_atom": 5.9, "centre_eV": -6.03, "lower_mark_eV": -6.4, "upper_mark_eV": -5.0}, "Br 4p": {"electrons_per_atom": 5.8, "centre_eV": -0.16, "lower_mark_eV": -0.4, "upper_mark_eV": -0.1}, "F 2p": {"electrons_per_atom": 5.9, "centre_eV": -0.93, "lower_mark_eV": -2.0, "upper_mark_eV": -0.6}}, "shares_within_0.3_eV_of_the_valence_band_top_percent": {"Br 4p": 92, "F 2p": 3, "the rest": 4}, "shares_within_0.3_eV_of_the_conduction_band_bottom_percent": {"Br 4p": 2, "the rest": 97}, "shares_of_the_highest_filled_state_percent": {"Br 4p": 95, "F 2p": 3, "the rest": 2}, "shares_of_the_lowest_empty_state_percent": {"Br 4p": 1, "the rest": 99}}, "structure": {"origin_choice": 2, "cell": {"a": 5.341, "c": 10.458}, "sites": [["Cs", "2a", 0.75, 0.25, 0], ["Cs", "2c", 0.25, 0.25, 0.3538], ["Br", "2c", 0.25, 0.25, 0.7052], ["F", "2c", 0.25, 0.25, 0.0967]], "relaxed_in": "r²SCAN+rVV10", "starting_structure": "a calculated one from the Alexandria database"}, "ground_state": {"method": "r²SCAN+rVV10", "program": "our DFT code", "energy_above_hull_meV_per_atom": 46, "magnetic_order": "none"}, "notes_on_the_results": {"notes": ["The highest energy at which Cs 5p holds most of the states is −4.75 eV, and the next band begins 3.50 eV above that.", "The rest of the states lies in shells that aren't named, such as most elements' outer s, or in no orbital, as between the atoms. At the conduction-band bottom it is so large that the named shells are a poor description. Most metals' empty p shells aren't projected on, so their neighbours' counts and shares take in part of that weight."]}, "run_times": {"this_property": ["Our DFT code, r²SCAN+rVV10 single point with density of states (8 atoms, 75 k-points, 726-point k-mesh for the density of states): 12 s on 16 vCPUs (Intel Xeon)."]}}